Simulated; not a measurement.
{"formula": "SnSbAs2", "space_group": "Cm", "property": "optical response and colour of a metal", "method": {"name": "r²SCAN+rVV10", "program": "dft", "known_error": "In our tests on 21 metals, its reflectance near 633 nm missed the measured one by 4 percentage points in the median, but by 19 to 28 in copper, TiN and AuAl₂, and in an earlier test by 38 in VN."}, "notes": ["The spectrum is that of independent particles, without local fields or spin–orbit coupling. The free electrons' damping isn't calculated, but taken as 0.1 eV. The transitions between bands are smeared by 0.1 eV, and their lifetimes, which would smooth peaks and dips, are left out.", "A reflectance is a flat surface's at normal incidence, and the colour is that of its mirror reflection in daylight. They and ε are means over polarisations. The film is free-standing and has that mean ε, and the sunlight is AM1.5G. The sphere is far smaller than the wavelength, and a value for a range is a mean over photon energy.", "The lowest plasmon is taken as the first energy at which ε₁ rises through zero with an ε₂ under 2, or under 5 if that zero is sharp. The strongest peak of energy loss can lie far higher. Over 8 eV ε₁ often grazes zero, so the plasmon can be many eV wide, and another zero could have counted. Its energy hasn't been tested against measurement."], "values": {"unscreened_plasma_energy_of_free_electrons_eV": 7.41, "least_unscreened_plasma_energy_over_polarisations_eV": 2.77, "polarisation_of_plasmon_and_onset": "in the direction in which the crystal conducts best", "lowest_plasmon_eV": 16.54, "interband_onset_eV": null, "reflectance_percent": {"450 nm": 76, "550 nm": 75, "633 nm": 72, "650 nm": 72}, "permittivity_at_633_nm": {"ε1": -9.5, "ε2": 35}, "interband_ε2": {"0.5 eV": 68, "0.75 eV": 19, "1 eV": 9.1, "1.25 eV": 16, "1.5 eV": 40, "2 eV": 34, "3 eV": 16, "5 eV": 3.9}, "plasmonic_quality_−ε1/ε2_at_633_nm": 0.27, "colour_CIELAB": {"L*": 89, "a*": -1, "b*": -1, "C*": 1}, "sunlight_absorbed_by_an_opaque_piece_percent": 27, "daylight_through_a_10_nm_film_percent": 12, "width_of_hyperbolic_range_eV": 0.57, "absorption_of_a_small_sphere_in_water_um2_per_um3": {"400 to 700 nm": 6.6, "700 to 1350 nm": 2.2}, "mean_interband_ε2_from_800_to_2500_nm": 24}, "structure": {"cell": {"a": 7.363, "b": 4.029, "c": 7.185, "beta": 112.33}, "sites": [["Sn", "2a", 0, 0, 0], ["Sb", "2a", 0.4985, 0, 0.496], ["As", "2a", 0.2881, 0, 0.7287], ["As", "2a", 0.7768, 0, 0.2245]], "relaxed_in": "r²SCAN+rVV10", "starting_structure": "a calculated one from the Alexandria database"}, "ground_state": {"method": "r²SCAN+rVV10", "program": "dft", "energy_above_hull_meV_per_atom": 30, "magnetic_order": "none"}, "notes_on_the_results": {"notes": ["The free electrons' plasma energy is 7.41 eV (9.0 at 55° from c, 8.7 along b and 2.8 at 33° from a). The plasmon is given for light polarised in the direction in which the crystal conducts best. With the transitions between bands, the lowest plasmon lies at 16.54 eV, where that polarisation's ε₁ rises through zero and ε₂, with the free electrons' part, is 0.21.", "Up to 8 eV, the mean ε₂ of the transitions between bands has local peaks of 72 at 0.5 eV, 45 at 1.6 eV and 6.4 at 5.8 eV. For light polarised in the direction in which the crystal conducts best, the ε₂ of the transitions between bands is already over 1 at 0.3 eV, the lowest energy that is looked at, so no onset is given. A clear window, in which it stays under 1 just above the plasmon, is looked for only where the plasmon lies under 5 eV.", "At 633 nm, by axis, ε is −30 + 34i along b, −29 + 31i at 55° from a and 30 + 39i at 33° from c. Depending on the polarisation, the reflectance runs from 60 to 79%, a contrast of 19 points.", "Between 0.5 and 5 eV, a small sphere of it in water absorbs with its most prominent peak at 4.81 eV, where its cross-section for each volume is 142 μm² per μm³ and ε is −3.2 + 2.9i for the polarisation that absorbs most. The sphere's plasmon needs ε₁ near −3.5 and a small ε₂.", "From 0.64 eV to 1.21 eV the crystal is hyperbolic: ε₁ is negative for one polarisation and positive for another, and in both larger in size than ε₂. The loss matters least at 0.88 eV, where ε is −94 + 25i along b and 22 + 5.4i at 32° from a. Its lower end is set by the positive ε₁, and just beyond it ε is 8.3 + 9.2i at 32° from a. Its upper end is set by the negative ε₁, and just beyond it ε is −19 + 19i along b."]}, "run_times": {"this_property": ["r²SCAN+rVV10 single point with independent-particle optics (4 atoms, 648 k-points, 58 bands, k·p interpolation between the k-points): 84 s on 4 vCPUs (AMD EPYC)."]}}